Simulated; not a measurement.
{"formula": "CuBr", "space_group": "F-43m", "property": "the elastic constants, and the bulk, shear and Young's moduli", "method": {"name": "small strains, starting from the crystal as relaxed in rVV10", "program": "VASP 6.6.1", "run_in": "rVV10", "as_run": ["VASP strained the relaxed crystal, in rVV10."], "in_general": "The cell is strained slightly along each independent direction, its atoms are relaxed, and the elastic constants are read from the stresses, in the ground state's own method and magnetic order. The moduli are Hill's means for a dense polycrystal at 0 K. They say how a perfect crystal gives at first, and nothing of when it yields or breaks. Our DFT code, VASP or ABINIT gives the forces and stresses, and our own scripts fit the constants to them. Outside our DFT code they also relax the atoms, and they correct VASP's stress for its cutoff."}, "notes": ["VASP strained the relaxed crystal, in rVV10."], "structure": {"cell": {"a": 5.74}, "sites": [["Cu", "4a", 0, 0, 0], ["Br", "4c", 0.25, 0.25, 0.25]], "relaxed_in": "rVV10", "starting_structure": "a measured one from the Crystallography Open Database"}, "values": {"bulk_modulus_in_GPa": 46, "shear_modulus_in_GPa": 10, "Young's_modulus_in_GPa": 27}, "notes_on_the_results": {"notes": ["Elastic constants in GPa (atoms relaxed under strains of about 1%): C₁₁ = 53.5, C₁₂ = 42.9, C₄₄ = 14.7.", "A polycrystal, by Hill's mean: bulk modulus 46.5 GPa, shear modulus 9.8 GPa, Young's modulus 27.5 GPa, Poisson's ratio 0.40."]}, "run_times": {"this_calculation": ["The learned potential PET-OMat, finite-difference Hessian to precondition DFT's relaxation, 2 runs (2 atoms): 8 to 9 s each on 4 vCPUs (AMD EPYC).", "VASP, rVV10 relaxation in a fixed cell for the elastic constants, 2 runs (2 atoms, 20×20×20 k-mesh, 3 steps): 2.5 to 3.7 min each on 16 vCPUs (AMD EPYC).", "Together these used 99 vCPU-minutes."]}}